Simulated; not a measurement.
{"title": "Ordered monolayers of R–SH (R = octadecyl) on bare monoclinic WO₃(001)", "method": "Plane-wave PAW DFT in VASP 6.6.1, at 0 K with no vibrations. rev-vdW-DF2 relaxed the structures, and r²SCAN+rVV10, optB88-vdW and BEEF-vdW are single points on those. The three vdW-DFs use VASP's recommended PAW datasets at 500 eV, and r²SCAN+rVV10 harder ones at 600 eV. The single points have real-space projectors, a dipole correction and on a metal a finer mesh of k-points than the relaxations. Smearing is Gaussian, of 0.15 eV on a metal and otherwise 0.03, and energies are extrapolated to none. At each density, rigid molecules with extended chains were packed from random starts, the learned potential PET-MAD-S with D3 relaxed and varied the best of those, and DFT relaxed the lowest few. The free molecule is the lowest of up to four conformers, with its chain extended. A second search on the potential began from the lowest arrangements of the heads and their protons that it had found with ethyl tails.", "known_errors": "This kind of calculation missed our marks against measured monolayers, each of which was compared at its measured density, or else at the one with the lowest energy per molecule. For 33 layers the change of work function was off by 0.5 to 0.6 eV (69 to 87%, by the functional), mostly too negative, which is about as poor as guessing one value. Only 8 of those were measured from a clean face, and there rev-vdW-DF2 was off by 0.4 eV (56%). The tilts of 22 were off by 23° (109%), mostly too large. The thicknesses of 13 were off by 18%, and the densities of 18 by 19%, both mostly too small. The energies are unchecked. A second, harder search of 55 random layers found a packing over 0.1 eV lower for 3 of them, by up to 0.3 eV (16%). It moved their changes of work function, which depend strongly on the packing, by about 0.14 eV (12%) on average, and by up to 1.6 eV. Finer k-points moved 16 layers' energies by at most 0.02 eV (0.3% on average). The layer is a perfect crystal with at most three molecules in its cell, on a flat face. So small a cell can space the heads unevenly, which overstates a layer's crowding. A real layer has disordered chains, domains and pinholes, and may rebuild the face, as thiolates do on Cu, Ag and Au by binding adatoms. The search started from the stated form of the head, with acidic protons free to move, so another form may be lower. No barrier to forming the layer, or to its falling apart, was calculated. The energies leave out the entropy that a gas loses on binding, and any solvent, so they don't by themselves say which density forms. ", "face": {"name": "bare monoclinic WO₃(001)", "made": "The slab was cut from the bulk crystal, with 4 layers of octahedra, of which the lowest 2 are held. Half of the outer W keep their upright O. Its back is bare and relaxed. It keeps the lattice constants of r²SCAN+rVV10, and was relaxed again in each layer's own cell.", "caveat": "The crystal's relaxed lattice is up to 2.5% from the measured one (Acta Cryst. B 25, 1420), and the slab's W planes lie 3 to 4% further apart than in that relaxed crystal."}, "molecule": {"formula": "C₁₈H₃₈S", "smiles": "SCCCCCCCCCCCCCCCCCC", "R": "octadecyl"}, "equation": "R–SH → RS* + H*", "notation": "* marks what is on the face, and a negative energy is downhill from the clean face and the gas. The H* is on one of the face's anions. A tilt is from the face's normal, and the thickness runs from the clean face's highest atom to each molecule's highest, both other than H, and is averaged over the cell's molecules. The change of work function is that of the vacuum level over the face, against that under the slab. It leaves out band bending.", "layers": [{"molecules_per_nm²": 3.69, "area_per_molecule_Å²": 27.1, "molecules_in_the_cell": 2, "k_points": "2×2", "energy_of_the_equation_per_molecule_eV": {"rev-vdW-DF2": -2.39, "r²SCAN+rVV10": -2.46, "optB88-vdW": -3.1, "BEEF-vdW": -1.72}, "energy_per_area_in_rev-vdW-DF2_eV_per_nm²": -8.8, "change_of_work_function_eV": {"rev-vdW-DF2": -1.84, "r²SCAN+rVV10": -1.86, "optB88-vdW": -1.84, "BEEF-vdW": -1.83}, "tilt_of_each_tail_degrees": [50, 50], "thickness_Å": 15.6, "gauche_bonds_within_the_cell's_tails": 0, "each_molecule's_bonds_to_the_face_Å": ["S–W 2.83", "S–W 2.89"], "packings_relaxed_with_the_potential": 439, "DFT's_other_packings_above_it_eV_per_molecule": [0.05], "doubts": ["Some of these results are doubtful; see the notes after them."], "notes_on_the_results": {"doubts": ["Protons moved as it relaxed. In each cell the molecules have given none to the face, where by the equation they give 2. The values are of the relaxed structure."]}}, {"molecules_per_nm²": 1.84, "area_per_molecule_Å²": 54.2, "molecules_in_the_cell": 1, "k_points": "2×2", "energy_of_the_equation_per_molecule_eV": {"rev-vdW-DF2": -2.31, "r²SCAN+rVV10": -2.39, "optB88-vdW": -2.99, "BEEF-vdW": -1.67}, "energy_per_area_in_rev-vdW-DF2_eV_per_nm²": -4.3, "change_of_work_function_eV": {"rev-vdW-DF2": -1.2, "r²SCAN+rVV10": -1.21, "optB88-vdW": -1.2, "BEEF-vdW": -1.18}, "tilt_of_each_tail_degrees": [71], "thickness_Å": 8.0, "gauche_bonds_within_the_cell's_tails": 0, "each_molecule's_bonds_to_the_face_Å": ["S–W 2.82"], "packings_relaxed_with_the_potential": 236, "DFT's_other_packings_above_it_eV_per_molecule": [0.06, 0.06], "doubts": ["Some of these results are doubtful; see the notes after them."], "notes_on_the_results": {"doubts": ["Protons moved as it relaxed. In each cell the molecules have given none to the face, where by the equation they give 1. The values are of the relaxed structure."]}}], "between_the_densities": {"molecules_per_nm²_with_the_lowest_energy_per_molecule": {"rev-vdW-DF2": 3.69, "r²SCAN+rVV10": 3.69, "optB88-vdW": 3.69, "BEEF-vdW": 3.69}, "one_density_is_within_0.05_eV_of_the_lowest_in_every_method": true, "energy_of_each_added_molecule_eV": {"from 1.84 to 3.69 per nm²": {"rev-vdW-DF2": -2.5, "r²SCAN+rVV10": -2.5, "optB88-vdW": -3.2, "BEEF-vdW": -1.8}}, "note": "An added molecule's energy is a small difference between two layers, which magnifies their errors several times."}, "structure_of_one_layer": {"molecules_per_nm²": 3.69, "cell_Å": [[5.187, 5.208, 0.0], [-5.229, 5.208, 0.0], [0.0, 0.0, 60.0]], "atoms_Å": ["O -0.80 6.32 1.00 held", "O -1.10 1.44 1.01 held", "O 2.88 4.85 2.70 held", "O -2.56 7.49 2.78 held", "O -4.86 5.13 2.78 held", "W 4.05 6.33 2.66 held", "W -1.08 6.26 2.66 held", "O -2.29 4.81 2.75 held", "O 0.05 7.77 3.19 held", "W -3.74 3.76 3.41 held", "W 1.56 3.66 3.41 held", "O 0.37 5.11 3.17 held", "O 2.63 7.51 3.17 held", "O 0.11 2.53 3.24 held", "O 4.07 5.95 4.96 held", "O -1.42 6.23 4.98 held", "O 1.92 3.69 5.10 held", "O -3.69 4.07 5.10 held", "O 0.40 7.39 6.67 held", "O -2.21 2.54 6.73 held", "O 0.05 4.71 6.72 held", "W -1.01 6.20 6.66 held", "W -1.07 1.10 6.66 held", "O 0.46 2.13 6.73 held", "O 2.63 5.15 7.22 held", "W 1.60 3.62 7.29 held", "W -3.71 3.69 7.29 held", "O -0.02 9.96 7.22 held", "O -2.19 7.70 7.23 held", "O -2.53 5.11 7.28 held", "O -0.68 6.24 8.86 held", "O -0.98 1.37 8.87 held", "O 1.50 8.45 9.00", "O 1.20 3.58 9.01", "O 3.13 4.64 10.56", "O -2.56 7.25 10.66", "O -4.63 5.12 10.65", "W 4.22 6.15 10.59", "W -1.03 6.17 10.59", "O -2.04 4.60 10.62", "O 0.02 7.74 11.13", "W 1.60 8.75 11.16", "W 1.59 3.59 11.17", "O 0.55 5.15 11.11", "O 2.67 7.22 11.11", "O 0.09 2.48 11.21", "O 4.21 5.77 12.77", "O -1.33 6.08 12.77", "O 1.99 3.60 12.90", "O -3.50 3.88 12.89", "O 0.03 7.74 14.58", "O -2.52 1.99 14.64", "O 0.55 5.15 14.65", "W -1.04 6.20 14.51", "W 4.25 6.15 14.50", "O 0.09 2.49 14.51", "O 3.17 4.67 15.16", "W 1.61 3.61 15.10", "W 1.62 8.75 15.10", "O 0.54 10.33 15.01", "O -2.56 7.22 15.01", "O -2.00 4.62 15.07", "O 1.54 8.47 16.81", "O 1.21 3.56 16.79", "S -0.71 6.43 17.31", "C -2.30 5.96 18.07", "C -2.09 5.04 19.27", "C -3.40 4.52 19.87", "C -3.15 3.53 21.00", "C -4.42 2.84 21.50", "C -4.16 1.86 22.64", "C -5.42 1.14 23.13", "C -5.15 0.17 24.28", "C -6.40 -0.56 24.77", "C -6.12 -1.53 25.91", "C -7.37 -2.26 26.40", "C -7.10 -3.23 27.55", "C -8.35 -3.95 28.05", "C -8.09 -4.92 29.20", "C -9.36 -5.62 29.69", "C -9.13 -6.59 30.85", "C -10.41 -7.26 31.33", "C -10.18 -8.23 32.50", "H -2.78 6.91 18.35", "H -2.93 5.48 17.31", "H -1.49 5.57 20.05", "H -1.47 4.18 18.96", "H -3.98 4.04 19.07", "H -4.01 5.37 20.23", "H -2.66 4.04 21.85", "H -2.43 2.76 20.66", "H -5.16 3.60 21.82", "H -4.90 2.31 20.65", "H -3.41 1.11 22.32", "H -3.70 2.40 23.49", "H -5.88 0.59 22.28", "H -6.17 1.88 23.44", "H -4.39 -0.57 23.96", "H -4.69 0.72 25.12", "H -6.86 -1.11 23.92", "H -7.16 0.18 25.08", "H -5.36 -2.27 25.60", "H -5.67 -0.98 26.76", "H -8.13 -1.52 26.72", "H -7.83 -2.82 25.56", "H -6.34 -3.97 27.24", "H -6.64 -2.67 28.40", "H -8.81 -4.50 27.21", "H -9.11 -3.20 28.36", "H -7.63 -4.37 30.05", "H -7.34 -5.67 28.89", "H -10.11 -4.86 29.98", "H -9.81 -6.17 28.84", "H -8.39 -7.36 30.54", "H -8.66 -6.04 31.69", "H -10.87 -7.81 30.49", "H -11.14 -6.49 31.63", "H -11.11 -8.72 32.81", "H -9.77 -7.70 33.37", "H -9.46 -9.02 32.22", "S -0.83 11.85 17.34", "C -2.36 11.23 18.14", "C -2.05 10.16 19.18", "C -3.33 9.65 19.84", "C -3.09 8.65 20.96", "C -4.38 8.02 21.49", "C -4.16 7.05 22.64", "C -5.43 6.36 23.13", "C -5.17 5.38 24.28", "C -6.43 4.66 24.76", "C -6.15 3.68 25.91", "C -7.40 2.95 26.40", "C -7.12 1.98 27.55", "C -8.37 1.26 28.04", "C -8.11 0.29 29.20", "C -9.38 -0.41 29.68", "C -9.15 -1.38 30.84", "C -10.43 -2.05 31.32", "C -10.21 -3.02 32.49", "H -2.85 12.10 18.59", "H -3.02 10.84 17.35", "H -1.37 10.57 19.94", "H -1.51 9.31 18.70", "H -3.97 9.19 19.07", "H -3.91 10.51 20.24", "H -2.55 9.14 21.79", "H -2.42 7.84 20.60", "H -5.08 8.82 21.81", "H -4.90 7.50 20.65", "H -3.42 6.29 22.34", "H -3.69 7.60 23.49", "H -5.89 5.81 22.28", "H -6.17 7.11 23.44", "H -4.42 4.63 23.96", "H -4.72 5.93 25.12", "H -6.89 4.11 23.92", "H -7.18 5.40 25.09", "H -5.39 2.94 25.59", "H -5.69 4.23 26.75", "H -8.16 3.69 26.72", "H -7.85 2.40 25.55", "H -6.37 1.24 27.23", "H -6.66 2.53 28.39", "H -8.83 0.70 27.20", "H -9.13 2.01 28.35", "H -7.66 0.85 30.04", "H -7.36 -0.46 28.89", "H -10.13 0.35 29.98", "H -9.83 -0.96 28.83", "H -8.42 -2.15 30.54", "H -8.68 -0.83 31.69", "H -10.89 -2.60 30.48", "H -11.16 -1.28 31.62", "H -11.14 -3.51 32.79", "H -9.80 -2.49 33.37", "H -9.48 -3.81 32.21", "H 5.09 10.43 17.44", "H 4.02 7.94 17.24"]}, "run_times": ["rev-vdW-DF2 relaxation of a molecule in VASP, with the learned potential PET-MAD-S choosing the steps, 2 runs (57 atoms): 484 to 577 s each on 32 vCPUs (AMD EPYC).", "single points of a molecule in VASP, in rev-vdW-DF2, optB88-vdW, BEEF-vdW (57 atoms): 556 s on 32 vCPUs (AMD EPYC).", "single points of a molecule in VASP, in r²SCAN+rVV10 (57 atoms): 564 s on 32 vCPUs (AMD EPYC).", "search over packings with the learned potential PET-MAD-S and D3, 6 runs (82 to 178 atoms): 599 to 2,211 s each on 32 vCPUs (AMD EPYC, Intel Xeon).", "rev-vdW-DF2 relaxation in VASP, with the learned potential PET-MAD-S choosing the steps, 10 runs (64 to 178 atoms): 1,412 to 34,315 s each on 32 vCPUs (AMD EPYC, Intel Xeon).", "single points in VASP, in rev-vdW-DF2, optB88-vdW, BEEF-vdW, 3 runs (64 to 178 atoms): 644 to 1,525 s each on 32 vCPUs (AMD EPYC, Intel Xeon).", "single points in VASP, in r²SCAN+rVV10, 3 runs (64 to 178 atoms): 1,117 to 2,045 s each on 32 vCPUs (AMD EPYC, Intel Xeon).", "single points in VASP, in rev-vdW-DF2, with spin, 2 runs (121 to 178 atoms): 919 to 1,246 s each on 32 vCPUs (AMD EPYC).", "search over packings with the learned potential PET-MAD-S and D3, 6 runs (73 to 121 atoms): 320 to 1,012 s each on 16 vCPUs (AMD EPYC, Intel Xeon)."]}